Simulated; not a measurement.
{"material": "amorphous SiO₂/largely crystalline HfO₂ with an oxide layer of 75% W and 25% Ge", "family": "dipole layers between amorphous silica and largely crystalline hafnia", "design": {"dopant": "W", "codopant": "Ge", "share": 25}, "added_cations_1e14_per_cm2": {"Ge": 1.81, "W": 5.44}, "method": "Learned potentials made this structure. NEP89 quenched the two films, and PET-MAD relaxed them, and then, with every mass set to 25 u, melted the middle of the stack at 5000 K, held it at 3200 K for 4.5 ps, cooled it to 1400 K in 9 ps and then to 100 K, and relaxed it. r²SCAN at 500 eV (PAW, Γ point, dipole correction) then relaxed it for up to 12 steps, towards 0.12 eV/Å. Atoms tagged 0 stayed where the potentials put them, and those tagged 2 moved as one body. The undoped stacks' and crystalline oxides' values were calculated beforehand in the DFT code, with the same PAW files. A threshold shift is the vacuum step of a blank, which is the same stack with a layer of HfO₂, less this stack's.", "check_against_measurements": "This method missed its check: for six elements, differences between mean shifts were 0.32 V off, where 0.25 was allowed and predicting no change gives 0.44. That supports a large change's direction, and not its size. The other quantities are unchecked. No measured shift was compared for Ge. No measured shift was compared for W.", "limits": "There is no silicon channel, gate metal or fixed charge, and the layer was put at the interface by hand. The potentials have no explicit long-range electrostatics. PET-MAD's energies favour large dipoles more than r²SCAN's do, so it probably exaggerates differences between layers. The slab's free faces can set its gap. The melt's height is fixed by an assumed volume for each oxide, which the added thickness mostly repeats.", "note": "This is one small glass. Its step scatters from glass to glass by 0.6 to 1.2 V, depending on the layer, so only the mean of many is a prediction. A state's shares are as the DFT code divides it among the atoms, and another division would give other shares.", "zero_of_the_shifts": "The blank only adds HfO₂ to HfO₂, which should shift nothing, yet its vacuum step lies 0.26 ± 0.05 V from that of the stack with no layer, for an unknown cause. So the zero of these shifts is unsure by about that much, and those from the blank were mostly more negative than the measured ones.", "threshold_shift_of_all_cells_V": {"mean": -0.291, "standard_error": 0.09, "cells": 120, "mean_from_the_stack_with_no_layer": -0.028}, "r2SCAN": {"vacuum_step_hafnia_less_silica_eV": -0.281, "slab_gap_eV": 2.61, "highest_filled_state_shares": {"Si": 0.0, "O": 0.96, "Hf": 0.04, "Ge": 0.0, "W": 0.0}, "lowest_empty_state_shares": {"Si": 0.02, "O": 0.38, "Hf": 0.01, "Ge": 0.0, "W": 0.59}, "threshold_shift_V": -1.74, "largest_force_left_eV_per_angstrom": 0.114, "dopants": {"Ge": {"effective_coordination_number": 4.46, "oxygen_bond_angstrom": 1.787, "share_of_its_oxygens_on_Si": 0.44, "share_of_its_oxygens_on_Hf": 0.56}, "W": {"effective_coordination_number": 4.07, "oxygen_bond_angstrom": 1.797, "share_of_its_oxygens_on_Si": 0.16, "share_of_its_oxygens_on_Hf": 0.64}}, "Si_O_Si_bridges": 41, "oxygens_on_one_Si": 14, "O_O_bonds": 0}, "structure_from_the_learned_potentials": {"cell_angstrom": [10.5, 10.5, 30.0], "elements": "Si O O Si O O Si O O O O O O O O O O O Si Si O Si O O O O Si Si O O Si O O Si Si O Si O Si Si O O O O Si Si O O O O O O O Si Si O O O Si Si Si O O Si O O O Si O O O Si O Hf Hf O Hf O O O Hf O O Hf O O O O O O Hf Hf Hf O O O O Hf O Hf Hf O O Hf Hf O O Hf O Hf Hf O Hf O Hf O Hf O O O O O Hf O O Hf O O O Hf O O O O O O O O O O O Hf O Hf O Ge W O O O O O O W O O W O O O W O O Ge W O O O O O O O W O", "tags": "110110010111001001101111011001000100010100000111100100100011011010001010111222122112212221121211222211121221122221121111221122121121211221221112111111111111111111111111111111", "positions_angstrom": [[3.456, 6.952, 11.134], [3.636, 6.874, 9.536], [6.627, 9.704, 5.275], [9.63, 0.296, 10.456], [7.528, 6.591, 11.708], [6.718, 4.893, 7.469], [4.509, 2.993, 8.182], [5.877, 2.946, 9.047], [7.6, 8.615, 7.567], [3.96, 7.104, 14.748], [1.493, 2.83, 14.071], [8.336, 10.36, 9.544], [5.556, 5.339, 5.132], [1.045, 4.351, 5.793], [3.673, 10.226, 9.914], [8.348, 3.036, 8.132], [1.243, 9.675, 5.406], [7.666, 4.642, 10.028], [0.933, 5.801, 10.928], [0.204, 8.68, 6.182], [2.631, 4.711, 15.502], [7.795, 0.067, 12.797], [2.248, 0.603, 12.227], [0.919, 7.042, 9.835], [4.457, 6.346, 7.251], [6.924, 1.334, 12.393], [1.204, 4.063, 15.146], [7.862, 9.688, 6.352], [9.864, 2.401, 6.095], [0.548, 4.318, 10.385], [4.021, 10.445, 8.292], [7.293, 3.114, 5.684], [2.915, 6.08, 5.159], [0.751, 2.839, 9.72], [3.371, 5.82, 8.314], [4.822, 3.277, 6.603], [7.117, 3.914, 8.713], [2.666, 8.144, 11.957], [1.555, 5.878, 6.048], [7.441, 4.978, 11.602], [3.652, 4.265, 8.732], [3.831, 10.454, 5.171], [1.917, 5.953, 7.629], [3.85, 1.557, 8.381], [6.113, 4.17, 6.13], [3.117, 1.02, 10.84], [6.459, 8.507, 9.923], [8.32, 5.005, 16.454], [7.458, 7.667, 17.864], [1.891, 1.73, 6.024], [5.171, 9.845, 7.31], [4.362, 1.877, 11.353], [8.015, 0.734, 6.84], [0.844, 2.901, 6.529], [9.614, 5.65, 13.32], [9.223, 9.119, 5.674], [2.683, 10.059, 7.456], [0.941, 3.118, 8.142], [0.095, 8.346, 9.32], [7.83, 8.856, 9.139], [2.395, 0.167, 5.969], [2.494, 5.671, 11.456], [6.585, 3.262, 14.607], [8.362, 2.306, 6.661], [2.065, 2.047, 10.185], [4.749, 7.971, 5.252], [0.517, 7.113, 5.791], [4.431, 6.442, 5.637], [9.051, 7.871, 9.538], [0.293, 8.938, 7.79], [10.035, 1.824, 10.121], [5.069, 9.499, 5.711], [9.835, 9.293, 19.086], [0.924, 0.008, 19.531], [7.934, 9.396, 19.348], [3.716, 9.033, 23.049], [4.834, 7.284, 23.338], [6.199, 0.282, 24.81], [6.704, 8.578, 15.48], [3.715, 5.538, 23.049], [4.832, 0.283, 23.335], [1.408, 9.602, 17.658], [4.778, 3.692, 21.12], [7.497, 9.027, 24.438], [3.716, 2.035, 23.047], [7.558, 3.426, 20.774], [8.967, 5.53, 23.049], [6.243, 2.027, 22.851], [8.642, 0.277, 24.86], [2.272, 7.06, 16.797], [8.047, 5.612, 20.833], [2.249, 9.032, 24.442], [4.231, 5.367, 20.13], [3.392, 3.785, 24.861], [6.048, 4.325, 12.064], [7.593, 0.748, 20.268], [8.641, 3.776, 24.859], [4.831, 3.786, 23.335], [8.646, 7.279, 24.866], [7.494, 2.027, 24.436], [5.508, 2.58, 12.78], [4.877, 0.393, 21.23], [0.772, 6.935, 18.952], [2.246, 2.034, 24.437], [3.953, 5.86, 16.411], [0.95, 3.784, 24.811], [8.968, 9.027, 23.049], [4.217, 9.098, 20.694], [3.042, 2.013, 16.628], [10.086, 7.279, 23.341], [10.082, 3.779, 23.336], [0.997, 9.022, 22.858], [7.497, 5.528, 24.438], [4.576, 6.59, 18.309], [7.969, 6.965, 15.958], [3.398, 7.286, 24.868], [9.174, 2.116, 20.706], [9.776, 6.858, 21.242], [1.41, 8.28, 14.481], [2.392, 9.418, 20.179], [6.245, 9.025, 22.854], [6.204, 7.279, 24.812], [9.398, 3.695, 17.748], [2.465, 5.81, 20.658], [6.2, 3.782, 24.81], [2.246, 5.534, 24.441], [10.273, 0.49, 21.144], [0.993, 2.027, 22.853], [10.168, 3.857, 21.251], [5.978, 2.062, 20.692], [6.244, 5.529, 22.853], [5.627, 8.972, 19.238], [0.994, 5.528, 22.856], [7.493, 7.589, 20.356], [2.2, 1.644, 19.216], [3.392, 0.285, 24.86], [8.966, 2.026, 23.046], [7.793, 10.353, 17.497], [0.955, 7.278, 24.816], [0.951, 0.284, 24.811], [4.684, 7.193, 21.129], [0.58, 5.594, 20.578], [4.959, 3.905, 16.856], [10.082, 0.278, 23.336], [9.916, 2.11, 18.888], [6.17, 7.226, 18.995], [2.44, 1.24, 13.967], [8.713, 6.688, 14.156], [9.198, 0.101, 12.013], [5.61, 0.666, 15.904], [6.093, 5.867, 15.895], [0.328, 9.714, 10.19], [0.417, 3.643, 16.514], [6.628, 4.002, 16.184], [4.9, 7.138, 11.87], [0.194, 5.01, 14.329], [0.868, 7.902, 17.491], [9.318, 5.075, 19.226], [4.085, 2.042, 14.126], [3.649, 9.908, 14.076], [7.057, 10.277, 15.873], [8.118, 0.239, 14.418], [6.38, 5.519, 19.618], [6.442, 7.899, 11.555], [3.421, 2.51, 18.219], [7.566, 2.839, 17.264], [5.033, 1.945, 18.86], [6.932, 9.189, 12.618], [8.659, 4.52, 12.592], [9.854, 7.629, 16.542], [3.156, 4.289, 18.567], [10.472, 6.308, 12.107], [2.972, 8.296, 13.81], [1.496, 0.387, 15.097]]}, "structure_after_r2SCAN": {"cell_angstrom": [10.5, 10.5, 30.0], "elements": "Si O O Si O O Si O O O O O O O O O O O Si Si O Si O O O O Si Si O O Si O O Si Si O Si O Si Si O O O O Si Si O O O O O O O Si Si O O O Si Si Si O O Si O O O Si O O O Si O Hf Hf O Hf O O O Hf O O Hf O O O O O O Hf Hf Hf O O O O Hf O Hf Hf O O Hf Hf O O Hf O Hf Hf O Hf O Hf O Hf O O O O O Hf O O Hf O O O Hf O O O O O O O O O O O Hf O Hf O Ge W O O O O O O W O O W O O O W O O Ge W O O O O O O O W O", "tags": "110110010111001001101111011001000100010100000111100100100011011010001010111222122112212221121211222211121221122221121111221122121121211221221112111111111111111111111111111111", "positions_angstrom": [[3.461, 6.86, 11.138], [3.629, 6.87, 9.536], [6.627, 9.704, 5.275], [9.63, 0.212, 10.483], [7.535, 6.438, 11.811], [6.718, 4.893, 7.469], [4.509, 2.993, 8.182], [5.88, 2.94, 9.031], [7.6, 8.615, 7.567], [3.974, 6.787, 14.765], [1.548, 2.503, 14.08], [8.322, 10.26, 9.599], [5.556, 5.339, 5.132], [1.045, 4.351, 5.793], [3.69, 10.171, 9.893], [8.348, 3.036, 8.132], [1.243, 9.675, 5.406], [7.643, 4.622, 10.036], [0.945, 5.698, 10.93], [0.204, 8.68, 6.182], [2.645, 4.33, 15.531], [7.836, -0.085, 12.845], [2.316, 0.414, 12.222], [0.906, 6.966, 9.86], [4.457, 6.346, 7.251], [6.91, 1.134, 12.414], [1.211, 3.709, 15.154], [7.862, 9.688, 6.352], [9.864, 2.401, 6.095], [0.539, 4.224, 10.388], [4.021, 10.445, 8.292], [7.293, 3.114, 5.684], [2.915, 6.08, 5.159], [0.744, 2.757, 9.712], [3.371, 5.82, 8.314], [4.822, 3.277, 6.603], [7.117, 3.914, 8.713], [2.641, 7.984, 12.016], [1.555, 5.878, 6.048], [7.456, 4.831, 11.636], [3.652, 4.265, 8.732], [3.831, 10.454, 5.171], [1.917, 5.953, 7.629], [3.85, 1.557, 8.381], [6.113, 4.17, 6.13], [3.12, 0.936, 10.847], [6.486, 8.338, 9.932], [8.274, 4.539, 16.532], [7.416, 7.124, 17.88], [1.891, 1.73, 6.024], [5.171, 9.845, 7.31], [4.368, 1.804, 11.314], [8.015, 0.734, 6.84], [0.844, 2.901, 6.529], [9.676, 5.37, 13.32], [9.223, 9.119, 5.674], [2.683, 10.059, 7.456], [0.941, 3.118, 8.142], [0.103, 8.277, 9.311], [7.832, 8.768, 9.148], [2.395, 0.167, 5.969], [2.524, 5.548, 11.397], [6.605, 2.899, 14.614], [8.362, 2.306, 6.661], [2.041, 1.946, 10.203], [4.749, 7.971, 5.252], [0.517, 7.113, 5.791], [4.431, 6.442, 5.637], [9.064, 7.778, 9.492], [0.293, 8.938, 7.79], [10.026, 1.729, 10.08], [5.069, 9.499, 5.711], [9.894, 8.54, 19.054], [0.98, -0.688, 19.563], [7.981, 8.737, 19.353], [3.768, 8.332, 23.042], [4.886, 6.583, 23.331], [6.251, -0.42, 24.803], [6.79, 8.181, 15.451], [3.767, 4.837, 23.042], [4.883, -0.418, 23.328], [1.376, 9.062, 17.659], [4.807, 3.019, 21.132], [7.549, 8.326, 24.431], [3.768, 1.334, 23.04], [7.576, 2.75, 20.782], [9.019, 4.829, 23.042], [6.295, 1.326, 22.844], [8.693, -0.424, 24.853], [2.269, 6.608, 16.833], [8.062, 4.929, 20.859], [2.301, 8.33, 24.435], [4.24, 4.711, 20.174], [3.444, 3.084, 24.854], [6.079, 4.168, 12.121], [7.611, 0.087, 20.251], [8.693, 3.075, 24.852], [4.883, 3.085, 23.328], [8.698, 6.578, 24.859], [7.546, 1.325, 24.429], [5.514, 2.394, 12.793], [4.887, -0.279, 21.22], [0.735, 6.231, 18.924], [2.298, 1.332, 24.43], [3.962, 5.487, 16.409], [1.002, 3.083, 24.804], [9.02, 8.326, 23.042], [4.237, 8.414, 20.731], [3.046, 1.507, 16.59], [10.137, 6.578, 23.334], [10.133, 3.077, 23.329], [1.049, 8.321, 22.851], [7.548, 4.827, 24.431], [4.571, 5.996, 18.351], [7.939, 6.495, 15.983], [3.45, 6.585, 24.861], [9.2, 1.463, 20.673], [9.816, 6.161, 21.243], [1.438, 7.959, 14.569], [2.412, 8.677, 20.172], [6.297, 8.324, 22.847], [6.256, 6.578, 24.805], [9.387, 3.139, 17.733], [2.504, 5.31, 20.655], [6.252, 3.081, 24.803], [2.298, 4.833, 24.434], [10.264, -0.197, 21.108], [1.045, 1.326, 22.846], [10.22, 3.168, 21.238], [5.994, 1.382, 20.687], [6.296, 4.828, 22.846], [5.664, 8.349, 19.302], [1.046, 4.826, 22.849], [7.55, 6.922, 20.363], [2.232, 0.918, 19.195], [3.444, -0.416, 24.853], [9.018, 1.325, 23.039], [7.885, 9.801, 17.521], [1.007, 6.577, 24.81], [1.002, -0.418, 24.804], [4.785, 6.519, 21.138], [0.633, 4.924, 20.58], [4.934, 3.486, 16.9], [10.134, -0.423, 23.329], [9.89, 1.542, 18.838], [6.181, 6.599, 19.068], [2.491, 0.916, 14.014], [8.733, 6.319, 14.197], [9.235, 0.039, 12.05], [5.636, 0.184, 16.01], [6.078, 5.425, 15.874], [0.321, 9.623, 10.21], [0.402, 3.244, 16.484], [6.597, 3.548, 16.234], [4.902, 7.046, 11.875], [0.249, 4.669, 14.294], [0.808, 7.351, 17.561], [9.312, 4.416, 19.247], [4.152, 1.748, 14.127], [3.655, 9.626, 14.173], [7.124, 9.866, 15.907], [8.139, 0.004, 14.468], [6.393, 4.869, 19.614], [6.477, 7.749, 11.574], [3.418, 1.868, 18.232], [7.544, 2.32, 17.228], [5.052, 1.331, 18.834], [7.009, 9.026, 12.618], [8.723, 4.298, 12.512], [9.85, 7.089, 16.543], [3.104, 3.586, 18.721], [10.528, 6.142, 12.167], [2.982, 8.01, 13.875], [1.406, 0.053, 15.012]]}, "run_times": ["melt and quench of 2 cells with the learned potential PET-MAD, 64 runs (174 atoms): 2,269 to 6,109 s each on 4 vCPUs (AMD EPYC, Intel Xeon).", "r²SCAN relaxation, 127 runs (174 atoms): 127 to 1,361 s each on 16 vCPUs (AMD EPYC, Intel Xeon).", "HSE06 single point, 4 runs (174 atoms): 421 to 807 s each on 16 vCPUs (AMD EPYC, Intel Xeon)."]}